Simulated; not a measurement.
{"formula": "SrMoO4", "space_group": "I4_1/a", "property": "the gap in a hybrid made for molecules, with unscreened exchange at long range", "method": {"name": "a long-range corrected hybrid, starting from the crystal as relaxed in r²SCAN", "program": "dft", "settings": {"hybrid": "LC-wPBE"}, "run_in": "LC-ωPBE", "as_run": ["The DFT code calculated the crystal as relaxed in r²SCAN, with no atom moved, in LC-ωPBE, which has no exact exchange at short range and 100% at long range, on PBE."], "in_general": "CAM-B3LYP (Yanai et al., 2004) and LC-ωPBE (Vydrov and Scuseria, 2006) lack a crystal's screening. Spin–orbit coupling and zero-point motion are left out. Allowing for those, in our tests CAM-B3LYP's gaps were 1 to 3 eV too wide in semiconductors and main-group oxides, and LC-ωPBE's 4 to 5, reaching 5 and 7 with partly filled d shells. CAM-B3LYP was within about 1 eV in alkali halides and alkaline-earth fluorides. The DFT code gives the levels and the moments. Our own scripts find the band edges, taking levels between the k-mesh's points from a like hybrid of shorter range."}, "notes": ["The DFT code calculated the crystal as relaxed in r²SCAN, with no atom moved, in LC-ωPBE, which has no exact exchange at short range and 100% at long range, on PBE."], "structure": {"origin_choice": 2, "cell": {"a": 5.411, "c": 11.987}, "sites": [["Sr", "4a", 0, 0.25, 0.125], ["Mo", "4b", 0, 0.25, 0.625], ["O", "16f", 0.138, 0.0137, 0.7065]], "relaxed_in": "r²SCAN", "starting_structure": "a measured one from the Crystallography Open Database"}, "values": {"band_gap_by_LC-ωPBE_in_eV": 10.84}, "notes_on_the_results": {"notes": ["Band gap (LC-ωPBE): 10.84 eV, direct, at Γ. r²SCAN's own gap is 4.16 eV, and direct."]}, "run_times": {"this_calculation": ["LC-ωPBE single point (12 atoms, 32 k-points): 34 s on 16 vCPUs (Intel Xeon).", "The DFT code, double-range-separated hybrid single point with band energies (12 atoms, 32 k-points, bands at 3 k-points): 25 s on 16 vCPUs (AMD EPYC).", "Together these used 16 vCPU-minutes."]}}